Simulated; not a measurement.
{"material": "amorphous Si₆₈Al₂₆B₆ oxynitride with 45% N", "nominal_atomic_percent": {"Al": 10.39, "B": 2.4, "N": 27.01, "O": 33.02, "Si": 27.18}, "how_its_cells_were_made": "The learned potential PET-MAD-S 1.6 cooled 6 melts of about 100 atoms (starting temperature 4000 to 4400 K) at 110 to 120 K/ps, with its pressure corrected to DFT's, to 45% of their starting temperature, and then to 300 K in a few ps. VASP, in r²SCAN+rVV10 without spin, then relaxed each glass's atoms and volume at 0 K. Springs kept the hot anions from pairing. So fast a quench leaves more disorder than a real glass has, and the composition may really crystallise or unmix.", "caution": "Some of these results are doubtful; see the notes after them.", "cell": "Number 3 of 6. One cell's values scatter about the glass's.", "atoms_in_the_cell": {"Al": 10, "B": 3, "N": 27, "O": 33, "Si": 27}, "structure": {"method": "A learned potential's quench, last relaxed in r²SCAN+rVV10 by our DFT code.", "cubic_cell_side_angstrom": 10.494, "positions_angstrom": {"Al": [[3.11, 1.61, 8.53], [9.19, 1.99, 9.6], [8.36, 6.99, 9.66], [0.04, 4.97, 8.95], [3.75, 9.75, 4.08], [6.35, 2.08, 10.47], [8.75, 6.36, 1.98], [7.43, 7.53, 5.41], [9.28, 4.77, 4.5], [3.85, 2.9, 0.59]], "B": [[8.74, 3.75, 0.57], [8.88, 5.98, 7.04], [6.69, 4.68, 1.37]], "N": [[6.33, 5.28, 2.66], [3.71, 8.73, 5.56], [7.93, 8.67, 8.91], [7.4, 1.13, 8.98], [8.61, 6.05, 5.73], [3.49, 1.73, 2.06], [7.53, 7.78, 2.2], [8.7, 2.93, 3.55], [5.77, 2.17, 6.71], [7.82, 0.27, 3.17], [5.84, 7.4, 4.34], [0.86, 8.74, 10.3], [1.67, 7.15, 1.96], [6.2, 7.53, 6.83], [8.07, 4.89, 1.04], [8.29, 1.09, 6.17], [9.09, 5.96, 8.37], [1.33, 5.83, 9.98], [5.86, 3.99, 0.31], [4.86, 0.63, 4.38], [6.45, 6.62, 9.65], [3.61, 0.46, 7.11], [4.82, 7.22, 1.49], [10.34, 3.22, 5.53], [8.24, 2.35, 0.78], [10.11, 0.56, 4.42], [9.96, 5.93, 3.24]], "O": [[1.89, 2.27, 7.4], [1.02, 2.47, 3.14], [3.87, 6.23, 6.24], [2.54, 8.58, 8.08], [7.28, 10.08, 0.68], [6.12, 10.25, 6.76], [3.9, 5.42, 3.83], [8.33, 9.0, 5.14], [2.4, 0.31, 9.57], [9.82, 2.29, 8.04], [9.79, 3.71, 10.12], [3.25, 8.19, 0.04], [1.67, 6.38, 4.7], [9.63, 6.94, 0.49], [4.13, 5.87, 9.64], [9.56, 9.34, 1.7], [5.78, 4.46, 8.03], [1.28, 9.74, 6.16], [3.49, 9.16, 2.52], [0.51, 8.52, 3.94], [6.15, 1.85, 2.02], [2.11, 0.2, 3.87], [9.59, 0.23, 10.01], [1.01, 0.58, 1.41], [5.04, 3.14, 3.82], [3.16, 4.46, 1.19], [2.9, 3.43, 9.51], [6.04, 4.71, 5.4], [7.94, 3.61, 6.84], [5.16, 8.66, 9.22], [4.7, 1.78, 9.92], [2.49, 4.02, 5.55], [0.85, 4.71, 7.47]], "Si": [[10.2, 2.24, 4.06], [6.41, 8.04, 8.38], [7.96, 9.43, 2.06], [8.5, 0.05, 4.79], [0.8, 7.11, 0.44], [3.23, 7.84, 1.72], [0.1, 9.98, 0.66], [0.78, 6.96, 3.48], [5.34, 4.68, 3.92], [9.13, 2.52, 6.62], [4.91, 0.78, 6.11], [5.67, 5.08, 9.48], [2.72, 4.92, 10.21], [2.31, 9.22, 9.53], [2.8, 9.52, 6.77], [6.97, 1.03, 7.27], [4.86, 7.41, 10.28], [1.96, 1.28, 2.55], [6.06, 7.04, 2.7], [1.35, 3.49, 6.58], [0.82, 9.92, 4.64], [7.97, 10.14, 9.69], [7.82, 1.89, 2.45], [2.94, 5.51, 5.13], [4.85, 7.48, 5.77], [6.31, 3.75, 6.67], [4.83, 1.74, 3.11]]}}, "density": {"method": "The volume that VASP's r²SCAN+rVV10 gave after the learned potential's quench.", "known_error": "It was 4% from the measured density (root mean square) in 45 oxide glasses and dense films.", "g_per_cm3": 2.83}, "thermal_conductivity": {"method": "Calculated by the harmonic theory of Allen and Feldman, in r²SCAN+rVV10 without spin, by our plane-wave PAW DFT code. That relaxed the cell's atoms again at its volume, to 0.003 eV/Å, and found its force constants by perturbation theory, at 500 eV and Γ. They were interpolated to 4×4×4 wavevectors, with the long-ranged forces of the Born charges. A mode's diffusivity sums its couplings to the others by the heat flux, and we gave that sum's delta function a Gaussian's standard deviation of 1.7 meV, which is four spacings of the lower half of the modes. The modes have Bose–Einstein statistics, and the structure is frozen at every temperature. Anharmonicity, the long free paths of sound waves, any electrons' heat and a film's interfaces are left out.", "known_error": "It usually reads low, and it failed its check on films. For about 55 bulk oxide glasses at room temperature, it gave a median 0.8 of the measured value, and 0.65 to 1.1 for eight in ten. About a quarter of those were measured as diffusivities, which we multiplied by our own heat capacities. For 19 oxide and nitride films the median was 0.8 too, but that range was 0.5 to 1.6, and it predicted the changes between one laboratory's films no better than assuming none. In–Zn and In–Ga–Zn oxides read 0.45 to 0.75, and no oxide of Hf or Zr could be checked. Other temperatures are nearly unchecked, and the cold values can be much lower still, as Si₃N₄'s was at 100 K.", "at_300_k_w_per_m_k": 1.18, "along_x_y_and_z_at_300_k_w_per_m_k": [1.22, 1.09, 1.24], "by_temperature_w_per_m_k": {"100 K": 0.482, "150 K": 0.741, "200 K": 0.934, "250 K": 1.08, "300 K": 1.18, "400 K": 1.32, "500 K": 1.41, "600 K": 1.46}}, "dielectric_response": {"method": "Perturbation theory in r²SCAN+rVV10 by our DFT code, on a shifted 2×2×2 mesh, with the ions' part from the harmonic modes at Γ. One soft mode can dominate that part in a cell.", "known_error": "These weren't themselves checked against measurements. In 356 oxide cells both constants were a median 2% above those of a method in VASP, whose static constant erred by about 25% against measured oxides. That one was 1.6 to 1.8 times too high for five of nine films with much La or Zr, and only 0.4 to 0.6 of the four highest measured constants, those of Nb₂O₅, SrTa₂O₆, LaLuO₃ and a bismuth borate.", "electronic_dielectric_constant": 3.15, "static_dielectric_constant": 7.04, "mean_born_charges_e": {"Al": 2.85, "B": 1.89, "N": -2.23, "O": -1.86, "Si": 3.24}}, "notes_on_the_results": {"caution": ["In this cell, as last relaxed in r²SCAN+rVV10 by our DFT code, boron has only two neighbours within 2 Å at 1 of 3 sites. The learned potential's fast quench often leaves such atoms, which a real glass needn't have. In r²SCAN+rVV10, cells with them typically have a harmonic mode at 1,800 to 2,100 cm⁻¹, which cells without them lack."]}, "run_times": ["r²SCAN+rVV10 relaxation, perturbation theory with a field and Allen–Feldman sums in our DFT code (100 atoms): 348 s on 16 vCPUs (AMD EPYC)."]}